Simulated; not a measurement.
{"formula": "CuSc5S8", "space_group": "F-43m", "property": "dielectric response", "method": {"name": "r²SCAN perturbation theory, at 0 K", "program": "dft", "known_error": "In our tests against measurements, in r²SCAN, electronic permittivities over 5, in transition metals' compounds, were typically 16% too high (12 crystals), and static ones under 20 in those compounds were 13% off (10, mostly measured at room temperature)."}, "notes": ["In our tests on crystals that have gaps under 1.5 eV and no Pb or Bi, the electronic permittivity was up to 40% off.", "Our six compounds of Cu had electronic permittivities 15 to 38% too high.", "The indices and the reflectance, at normal incidence, hold well below the gap and above the vibrations, and the polarisability is by Clausius and Mossotti's relation.", "Tensors have x along a and y in the plane of a and b, and a Born tensor is that of the atom at its site's listed position, with a row for each direction of the field. An element's sites are numbered in the structure's order.", "The listed frequencies are harmonic, at Γ and transverse, with each degenerate set given once. Stability away from Γ wasn't calculated.", "The static permittivity is for a cell that keeps its shape, so it leaves out any part from a piezoelectric strain.", "The remaining notes are on the crystal's structure and ground state.", "r²SCAN puts Cu's and Ag's filled d levels too high, so such a compound's gap is typically 0.6 to 1.1 eV too narrow, and can close."], "caution": "Some of these results are doubtful; see the notes after them.", "structure": {"cell": {"a": 10.577}, "sites": [["Cu", "4a", 0, 0, 0], ["Sc", "4c", 0.25, 0.25, 0.25], ["Sc", "16e", 0.6304, 0.6304, 0.6304], ["S", "16e", 0.3832, 0.3832, 0.3832], ["S", "16e", 0.8715, 0.8715, 0.8715]], "relaxed_in": "r²SCAN", "starting_structure": "a calculated one from the Alexandria database"}, "values": {"static_permittivity": 14.6, "electronic_permittivity": 7.31, "ionic_permittivity": 7.31, "refractive_index": 2.7, "principal_refractive_indices": [2.704, 2.704, 2.704], "birefringence": 0.0, "reflectance_below_the_gap": 0.212, "electronic_polarisability_Å3_per_formula_unit": 47.9, "static_permittivity_tensor": [[14.6, 0, 0], [0, 14.6, 0], [0, 0, 14.6]], "electronic_permittivity_tensor": [[7.31, 0, 0], [0, 7.31, 0], [0, 0, 7.31]], "born_charges_e": [{"site": "Cu", "mean": 0.96}, {"site": "Sc1", "mean": 3.66}, {"site": "Sc2", "mean": 3.68, "tensor": [[3.68, 0.42, 0.42], [0.42, 3.68, 0.42], [0.42, 0.42, 3.68]]}, {"site": "S1", "mean": -2.56, "tensor": [[-2.56, -0.39, -0.39], [-0.39, -2.56, -0.39], [-0.39, -0.39, -2.56]]}, {"site": "S2", "mean": -2.27, "tensor": [[-2.27, 0.1, 0.1], [0.1, -2.27, 0.1], [0.1, 0.1, -2.27]]}], "infrared_active_frequencies_cm-1": [104, 131, 222, 238, 280, 342, 354], "permittivity_that_each_adds": [0.2, 0.01, 0.47, 4.9, 0.03, 1.15, 0.54], "other_optical_frequencies_cm-1": [98, 154, 200, 209, 240, 266, 292, 361, 380], "highest_polar_longitudinal_frequency_cm-1": 406}, "ground_state": {"method": "r²SCAN", "program": "dft", "energy_above_hull_meV_per_atom": 40, "magnetic_order": "none"}, "notes_on_the_results": {"notes": ["The k-mesh may be coarse for the vibrations. It wasn't refined further, since a small error in their forces would change the static permittivity by under 4%.", "The least direct gap is only 1.23 eV in r²SCAN, whose gaps are usually too narrow, so the electronic permittivity and the figures that grow with it may be too large. In our tests r²SCAN's ε∞ was 7% above measurement in GaAs, but 29% in Cu₂O, whose band edge has d states.", "Of the 7.31 that the ions add to the mean permittivity, 4.90 comes from the vibration at 238 cm⁻¹ (kinetic energy 61% Sc and 38% S) and 1.15 from that at 342 cm⁻¹ (51% Sc and 49% S). The lowest vibration that adds 0.1 or more is at 104 cm⁻¹ (80% Cu and 12% S), and adds 0.20. The polar vibrations' mean frequency, weighted by what each adds and taken over inverse squares, is 237 cm⁻¹.", "The lowest optical vibration's kinetic energy is 60% Sc and 40% S, and the highest one's 83% S and 17% Sc."]}, "run_times": {"this_property": ["r²SCAN DFPT Γ-point phonons, permittivity and Born charges with their ground state (14 atoms, 5×5×5 k-mesh, further k-points of its own for the field's response): 3.1 min on 4 vCPUs (Intel Xeon 6975P-C)."]}}